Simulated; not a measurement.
{"material": "amorphous Ti₀.₉Mg₀.₁O₁.₉ on GaN", "family": "amorphous insulators on GaN and silicon carbide", "design": {"channel": "GaN", "host": "Ti", "guest": "Mg", "share": 0.1, "nitrogen": 0}, "what": "one periodic stack of amorphous Ti₀.₉Mg₀.₁O₁.₉ and GaN(0001), with two interfaces", "formula": "Ga120Mg4Ti35H18N120O83", "method": "Quenched from the melt with the learned potential PET-MAD, and partly relaxed in r²SCAN with the channel's inner planes held. The barriers use this stack's line-up, HSE06 edges for the channel, and dielectric-dependent PBE0 edges for the vibrating glass. The channel is two mirrored halves, whose backs are capped with hydrogen and face each other across a gap.", "check_against_measurements": {"summary": "Barriers for holes were compared with 18 photoemission values from three groups, mostly of simple oxides on GaN. A change of insulator within one group's values was 0.63 eV off, against 1.03 eV for predicting no change, but among the metal oxides alone it was hardly better than predicting no change. Barriers for electrons failed the same check (1.6 eV off, no better than no change), and oxynitrides, the interface's own dipole and the other properties are unchecked.", "properties": {"barrier for holes": {"bar": "missed, with an error in a change of 0.63 eV, where 0.5 was allowed and predicting no change gives 1.03", "least_change_taken_as_resolved": "0.65 eV"}}, "failed": {"barrier for electrons": "an error in a change of 1.63 eV, against a bar of 0.50 and 1.60 for predicting no change"}}, "known_limit": "Against 12 measured cases on GaN and SiC, ten of this method's conduction edges were within about 0.8 eV, as often high as low. MgO's was about 3 eV too low, and that of an oxide of Al and Ti 1.5 eV too high. So a change in the barrier for electrons between insulators was no better than predicting none.", "caveats": ["By our own rule, a cell is partly crystallised if its cations' strongest Bragg peak is over half a perfect crystal's. Glassy ones have 0.15 to 0.4 of it, and some lie between.", "The hybrid's gaps of these glasses can miss those of real films by about 2 eV either way. Silica's is 9.9 eV against a measured 8.9 (Afanas'ev and Stesmans, 2000), and MgO's barriers on GaN are 2.3 eV for holes and 0.1 for electrons, against a measured 1.2 and 2.8 (Supardan and colleagues, 2019)."], "against_photoemission": "This very pair wasn't compared. In the check's TiO₂ on GaN, the insulator's conduction edge over the channel's valence edge is 0.53 eV above one group's measured value, and the barrier for holes is 0.34 eV above one group's measured value. This design may miss by another amount.", "quench_ps": 14.7, "partly_crystallised": false, "strongest_bragg_peak_of_the_cations": 0.264, "barriers_ev": {"electrons": 0.717, "holes": 0.779}, "r2scan_gap_at_one_k_point_ev": 2.364, "largest_force_left_ev_angstrom": 0.186, "structure_from_learned_potential": {"lattice_angstrom": [[9.567, 5.524, 0.0], [-9.567, 5.524, 0.0], [0.0, 0.0, 46.123]], "sites_fractional": [["Ga", 0.0007, 0.5063, 0.6104], ["Ga", 0.1704, 0.8371, 0.6076], ["Ga", 0.0003, 0.9982, 0.6117], ["Ga", 0.1667, 0.3335, 0.6079], ["Ga", 0.333, 0.6698, 0.6079], ["Ga", 0.3353, 0.169, 0.6065], ["Ga", 0.4975, 0.4979, 0.6066], ["Ga", 0.6671, 0.8332, 0.6079], ["Ga", 0.5027, 0.0004, 0.6071], ["Ga", 0.6679, 0.3327, 0.6072], ["Ga", 0.8324, 0.6672, 0.6075], ["Ga", 0.8291, 0.1666, 0.6107], ["N", 0.1649, 0.6681, 0.5943], ["N", 0.3373, 0.0029, 0.5935], ["N", 0.163, 0.1634, 0.5946], ["N", 0.332, 0.5026, 0.5942], ["N", 0.502, 0.8328, 0.5936], ["N", 0.5016, 0.333, 0.5931], ["N", 0.6655, 0.6668, 0.5942], ["N", 0.8374, 0.0032, 0.5962], ["N", 0.6678, 0.1667, 0.5937], ["N", 0.835, 0.5027, 0.5944], ["N", 0.0004, 0.8343, 0.5953], ["N", 0.9972, 0.3352, 0.597], ["Ga", 0.166, 0.6665, 0.5521], ["Ga", 0.3341, 0.0004, 0.5516], ["Ga", 0.1653, 0.1654, 0.5523], ["Ga", 0.3331, 0.5007, 0.5519], ["Ga", 0.5003, 0.833, 0.5517], ["Ga", 0.5004, 0.333, 0.5514], ["Ga", 0.6665, 0.6669, 0.5518], ["Ga", 0.8349, 0.0012, 0.553], ["Ga", 0.6671, 0.1665, 0.5518], ["Ga", 0.8342, 0.5006, 0.5521], ["Ga", 0.0002, 0.8341, 0.5525], ["Ga", 0.999, 0.3337, 0.5532], ["N", 0.0, 0.5, 0.5381], ["N", 0.1667, 0.8333, 0.5381], ["N", 0.0, 0.0, 0.5381], ["N", 0.1667, 0.3333, 0.5381], ["N", 0.3333, 0.6667, 0.5381], ["N", 0.3333, 0.1667, 0.5381], ["N", 0.5, 0.5, 0.5381], ["N", 0.6667, 0.8333, 0.5381], ["N", 0.5, 0.0, 0.5381], ["N", 0.6667, 0.3333, 0.5381], ["N", 0.8333, 0.6667, 0.5381], ["N", 0.8333, 0.1667, 0.5381], ["Ga", 0.0, 0.5, 0.4957], ["Ga", 0.1667, 0.8333, 0.4957], ["Ga", 0.0, 0.0, 0.4957], ["Ga", 0.1667, 0.3333, 0.4957], ["Ga", 0.3333, 0.6667, 0.4957], ["Ga", 0.3333, 0.1667, 0.4957], ["Ga", 0.5, 0.5, 0.4957], ["Ga", 0.6667, 0.8333, 0.4957], ["Ga", 0.5, 0.0, 0.4957], ["Ga", 0.6667, 0.3333, 0.4957], ["Ga", 0.8333, 0.6667, 0.4957], ["Ga", 0.8333, 0.1667, 0.4957], ["N", 0.1667, 0.6667, 0.4818], ["N", 0.3333, 1.0, 0.4818], ["N", 0.1667, 0.1667, 0.4818], ["N", 0.3333, 0.5, 0.4818], ["N", 0.5, 0.8333, 0.4818], ["N", 0.5, 0.3333, 0.4818], ["N", 0.6667, 0.6667, 0.4818], ["N", 0.8333, 1.0, 0.4818], ["N", 0.6667, 0.1667, 0.4818], ["N", 0.8333, 0.5, 0.4818], ["N", 0.0, 0.8333, 0.4818], ["N", 1.0, 0.3333, 0.4818], ["Ga", 0.1667, 0.6667, 0.4394], ["Ga", 0.3333, 1.0, 0.4394], ["Ga", 0.1667, 0.1667, 0.4394], ["Ga", 0.3333, 0.5, 0.4394], ["Ga", 0.5, 0.8333, 0.4394], ["Ga", 0.5, 0.3333, 0.4394], ["Ga", 0.6667, 0.6667, 0.4394], ["Ga", 0.8333, 1.0, 0.4394], ["Ga", 0.6667, 0.1667, 0.4394], ["Ga", 0.8333, 0.5, 0.4394], ["Ga", 0.0, 0.8333, 0.4394], ["Ga", 1.0, 0.3333, 0.4394], ["N", 0.0, 0.5, 0.4255], ["N", 0.1667, 0.8333, 0.4255], ["N", 0.0, 0.0, 0.4255], ["N", 0.1667, 0.3333, 0.4255], ["N", 0.3333, 0.6667, 0.4255], ["N", 0.3333, 0.1667, 0.4255], ["N", 0.5, 0.5, 0.4255], ["N", 0.6667, 0.8333, 0.4255], ["N", 0.5, 0.0, 0.4255], ["N", 0.6667, 0.3333, 0.4255], ["N", 0.8333, 0.6667, 0.4255], ["N", 0.8333, 0.1667, 0.4255], ["Ga", 0.0, 0.5, 0.3831], ["Ga", 0.1667, 0.8333, 0.3831], ["Ga", 0.0, 0.0, 0.3831], ["Ga", 0.1667, 0.3333, 0.3831], ["Ga", 0.3333, 0.6667, 0.3831], ["Ga", 0.3333, 0.1667, 0.3831], ["Ga", 0.5, 0.5, 0.3831], ["Ga", 0.6667, 0.8333, 0.3831], ["Ga", 0.5, 0.0, 0.3831], ["Ga", 0.6667, 0.3333, 0.3831], ["Ga", 0.8333, 0.6667, 0.3831], ["Ga", 0.8333, 0.1667, 0.3831], ["N", 0.1667, 0.6667, 0.3692], ["N", 0.3333, 1.0, 0.3692], ["N", 0.1667, 0.1667, 0.3692], ["N", 0.3333, 0.5, 0.3692], ["N", 0.5, 0.8333, 0.3692], ["N", 0.5, 0.3333, 0.3692], ["N", 0.6667, 0.6667, 0.3692], ["N", 0.8333, 1.0, 0.3692], ["N", 0.6667, 0.1667, 0.3692], ["N", 0.8333, 0.5, 0.3692], ["N", 0.0, 0.8333, 0.3692], ["N", 1.0, 0.3333, 0.3692], ["H", 0.3333, 1.0, 0.3471], ["H", 0.1667, 0.1667, 0.3471], ["H", 0.3333, 0.5, 0.3471], ["H", 0.5, 0.8333, 0.3471], ["H", 0.6667, 0.6667, 0.3471], ["H", 0.6667, 0.1667, 0.3471], ["H", 0.8333, 0.5, 0.3471], ["H", 0.0, 0.8333, 0.3471], ["H", 1.0, 0.3333, 0.3471], ["Ga", 0.9982, 0.5026, 0.9974], ["Ga", 0.1595, 0.8343, 0.9999], ["Ga", 0.9969, 0.0021, 0.0015], ["Ga", 0.1617, 0.3336, 0.9998], ["Ga", 0.3293, 0.6731, 0.9988], ["Ga", 0.3263, 0.17, 0.0003], ["Ga", 0.4954, 0.5006, 0.0005], ["Ga", 0.662, 0.8339, 0.0022], ["Ga", 0.4991, 0.005, 0.0009], ["Ga", 0.6603, 0.3323, 0.0005], ["Ga", 0.8295, 0.668, 0.0003], ["Ga", 0.83, 0.1688, 0.0005], ["N", 0.162, 0.6675, 0.0133], ["N", 0.3291, 0.0019, 0.0128], ["N", 0.1613, 0.1689, 0.0152], ["N", 0.3286, 0.5045, 0.0125], ["N", 0.4948, 0.8356, 0.0146], ["N", 0.4957, 0.3341, 0.0146], ["N", 0.663, 0.667, 0.0145], ["N", 0.8291, 0.0019, 0.014], ["N", 0.6648, 0.1694, 0.0148], ["N", 0.8307, 0.5, 0.0126], ["N", 0.9946, 0.834, 0.015], ["N", 0.9966, 0.3373, 0.0136], ["Ga", 0.1658, 0.6662, 0.0557], ["Ga", 0.3326, 0.0002, 0.0558], ["Ga", 0.1663, 0.1672, 0.0567], ["Ga", 0.3326, 0.5008, 0.0556], ["Ga", 0.4987, 0.8332, 0.0565], ["Ga", 0.4996, 0.3333, 0.0564], ["Ga", 0.6665, 0.6663, 0.0565], ["Ga", 0.8332, 0.0006, 0.0565], ["Ga", 0.6668, 0.1672, 0.0566], ["Ga", 0.8337, 0.4999, 0.0556], ["Ga", 0.9994, 0.8332, 0.0566], ["Ga", 0.9999, 0.3345, 0.0558], ["N", 0.0, 0.5, 0.0702], ["N", 0.1667, 0.8333, 0.0702], ["N", 0.0, 0.0, 0.0702], ["N", 0.1667, 0.3333, 0.0702], ["N", 0.3333, 0.6667, 0.0702], ["N", 0.3333, 0.1667, 0.0702], ["N", 0.5, 0.5, 0.0702], ["N", 0.6667, 0.8333, 0.0702], ["N", 0.5, 0.0, 0.0702], ["N", 0.6667, 0.3333, 0.0702], ["N", 0.8333, 0.6667, 0.0702], ["N", 0.8333, 0.1667, 0.0702], ["Ga", 0.0, 0.5, 0.1126], ["Ga", 0.1667, 0.8333, 0.1126], ["Ga", 0.0, 0.0, 0.1126], ["Ga", 0.1667, 0.3333, 0.1126], ["Ga", 0.3333, 0.6667, 0.1126], ["Ga", 0.3333, 0.1667, 0.1126], ["Ga", 0.5, 0.5, 0.1126], ["Ga", 0.6667, 0.8333, 0.1126], ["Ga", 0.5, 0.0, 0.1126], ["Ga", 0.6667, 0.3333, 0.1126], ["Ga", 0.8333, 0.6667, 0.1126], ["Ga", 0.8333, 0.1667, 0.1126], ["N", 0.1667, 0.6667, 0.1265], ["N", 0.3333, 1.0, 0.1265], ["N", 0.1667, 0.1667, 0.1265], ["N", 0.3333, 0.5, 0.1265], ["N", 0.5, 0.8333, 0.1265], ["N", 0.5, 0.3333, 0.1265], ["N", 0.6667, 0.6667, 0.1265], ["N", 0.8333, 1.0, 0.1265], ["N", 0.6667, 0.1667, 0.1265], ["N", 0.8333, 0.5, 0.1265], ["N", 0.0, 0.8333, 0.1265], ["N", 1.0, 0.3333, 0.1265], ["Ga", 0.1667, 0.6667, 0.1689], ["Ga", 0.3333, 1.0, 0.1689], ["Ga", 0.1667, 0.1667, 0.1689], ["Ga", 0.3333, 0.5, 0.1689], ["Ga", 0.5, 0.8333, 0.1689], ["Ga", 0.5, 0.3333, 0.1689], ["Ga", 0.6667, 0.6667, 0.1689], ["Ga", 0.8333, 1.0, 0.1689], ["Ga", 0.6667, 0.1667, 0.1689], ["Ga", 0.8333, 0.5, 0.1689], ["Ga", 0.0, 0.8333, 0.1689], ["Ga", 1.0, 0.3333, 0.1689], ["N", 0.0, 0.5, 0.1828], ["N", 0.1667, 0.8333, 0.1828], ["N", 0.0, 0.0, 0.1828], ["N", 0.1667, 0.3333, 0.1828], ["N", 0.3333, 0.6667, 0.1828], ["N", 0.3333, 0.1667, 0.1828], ["N", 0.5, 0.5, 0.1828], ["N", 0.6667, 0.8333, 0.1828], ["N", 0.5, 0.0, 0.1828], ["N", 0.6667, 0.3333, 0.1828], ["N", 0.8333, 0.6667, 0.1828], ["N", 0.8333, 0.1667, 0.1828], ["Ga", 0.0, 0.5, 0.2252], ["Ga", 0.1667, 0.8333, 0.2252], ["Ga", 0.0, 0.0, 0.2252], ["Ga", 0.1667, 0.3333, 0.2252], ["Ga", 0.3333, 0.6667, 0.2252], ["Ga", 0.3333, 0.1667, 0.2252], ["Ga", 0.5, 0.5, 0.2252], ["Ga", 0.6667, 0.8333, 0.2252], ["Ga", 0.5, 0.0, 0.2252], ["Ga", 0.6667, 0.3333, 0.2252], ["Ga", 0.8333, 0.6667, 0.2252], ["Ga", 0.8333, 0.1667, 0.2252], ["N", 0.1667, 0.6667, 0.2391], ["N", 0.3333, 1.0, 0.2391], ["N", 0.1667, 0.1667, 0.2391], ["N", 0.3333, 0.5, 0.2391], ["N", 0.5, 0.8333, 0.2391], ["N", 0.5, 0.3333, 0.2391], ["N", 0.6667, 0.6667, 0.2391], ["N", 0.8333, 1.0, 0.2391], ["N", 0.6667, 0.1667, 0.2391], ["N", 0.8333, 0.5, 0.2391], ["N", 0.0, 0.8333, 0.2391], ["N", 1.0, 0.3333, 0.2391], ["H", 0.3333, 1.0, 0.2612], ["H", 0.1667, 0.1667, 0.2612], ["H", 0.3333, 0.5, 0.2612], ["H", 0.5, 0.8333, 0.2612], ["H", 0.6667, 0.6667, 0.2612], ["H", 0.6667, 0.1667, 0.2612], ["H", 0.8333, 0.5, 0.2612], ["H", 0.0, 0.8333, 0.2612], ["H", 1.0, 0.3333, 0.2612], ["O", 0.3244, 0.1733, 0.6469], ["O", 0.0088, 0.15, 0.7494], ["O", 0.9378, 0.3578, 0.7604], ["Ti", 0.0095, 0.5924, 0.6867], ["O", 0.1759, 0.555, 0.8396], ["O", 0.793, 0.5615, 0.7606], ["Ti", 0.7585, 0.2842, 0.6788], ["Ti", 0.6481, 0.1777, 0.9317], ["O", 0.3472, 0.5235, 0.6845], ["Ti", 0.3355, 0.3641, 0.6694], ["O", 0.2076, 0.8823, 0.6468], ["O", 0.6375, 0.3149, 0.9603], ["Ti", 0.9778, 0.839, 0.9399], ["Ti", 0.9945, 0.3078, 0.7304], ["O", 0.119, 0.8093, 0.9611], ["O", 0.0024, 0.875, 0.8617], ["O", 0.2826, 0.5922, 0.7827], ["Ti", 0.4961, 0.3528, 0.9377], ["Ti", 0.506, 0.1225, 0.8189], ["Ti", 0.0204, 0.1567, 0.7916], ["O", 0.0871, 0.7072, 0.7477], ["O", 0.6051, 0.3088, 0.7465], ["O", 0.6172, 0.0464, 0.7459], ["Mg", 0.6513, 0.6641, 0.936], ["O", 0.64, 0.4856, 0.9178], ["Ti", 0.1367, 0.9511, 0.8257], ["O", 0.7309, 0.8794, 0.8635], ["O", 0.0674, 0.3188, 0.8087], ["O", 0.1995, 0.3908, 0.7308], ["O", 0.1728, 0.7948, 0.8552], ["O", 0.0791, 0.0709, 0.8169], ["Ti", 0.4318, 0.3177, 0.7699], ["O", 0.5266, 0.4062, 0.6993], ["Ti", 0.4969, 0.1262, 0.7291], ["O", 0.8306, 0.0622, 0.7975], ["O", 0.5413, 0.1892, 0.8555], ["O", 0.7347, 0.6689, 0.7041], ["O", 0.005, 0.5369, 0.6505], ["O", 0.0061, 0.7728, 0.6911], ["O", 0.4228, 0.7778, 0.8633], ["O", 0.1945, 0.3307, 0.6467], ["O", 0.5379, 0.7456, 0.9119], ["O", 0.333, 0.7238, 0.9585], ["O", 0.6067, 0.003, 0.9111], ["O", 0.1601, 0.5749, 0.9036], ["Ti", 0.1594, 0.6902, 0.9319], ["Ti", 0.5841, 0.8767, 0.7282], ["Ti", 0.4601, 0.6385, 0.7735], ["O", 0.593, 0.1739, 0.6949], ["O", 0.5148, 0.2025, 0.9133], ["O", 0.0271, 0.2068, 0.9149], ["Ti", 0.2353, 0.6798, 0.8683], ["O", 0.3084, 0.9991, 0.6944], ["Mg", 0.6596, 0.4849, 0.6657], ["O", 0.3142, 0.2006, 0.9618], ["O", 0.1306, 0.3115, 0.9604], ["O", 0.318, 0.0418, 0.8113], ["O", 0.8246, 0.7895, 0.9113], ["O", 0.5317, 0.3386, 0.8047], ["O", 0.0261, 0.8193, 0.8002], ["O", 0.005, 0.9953, 0.9617], ["Ti", 0.5836, 0.8697, 0.8822], ["Ti", 0.1591, 0.8918, 0.888], ["O", 0.0069, 0.9678, 0.6532], ["O", 0.7192, 0.6155, 0.8507], ["Ti", 0.5129, 0.8512, 0.9423], ["O", 0.3309, 0.2823, 0.912], ["O", 0.4922, 0.466, 0.6456], ["O", 0.1101, 0.9736, 0.735], ["O", 0.8147, 0.4692, 0.6956], ["Mg", 0.773, 0.3695, 0.7722], ["O", 0.8085, 0.666, 0.648], ["Ti", 0.5608, 0.4867, 0.831], ["O", 0.6847, 0.8491, 0.6483], ["Ti", 0.664, 0.9725, 0.6693], ["O", 0.2206, 0.7291, 0.6987], ["O", 0.7321, 0.9255, 0.7041], ["O", 0.5005, 0.5801, 0.809], ["Ti", 0.1171, 0.4974, 0.8032], ["O", 0.4289, 0.6844, 0.7333], ["O", 0.8308, 0.1846, 0.9603], ["Ti", 0.8197, 0.7816, 0.8711], ["O", 0.5957, 0.8276, 0.7709], ["O", 0.364, 0.1865, 0.7394], ["O", 0.4446, 0.3769, 0.859], ["O", 0.7879, 0.1487, 0.651], ["O", 0.3234, 0.7079, 0.6463], ["Ti", 0.167, 0.1764, 0.9338], ["O", 0.9712, 0.5373, 0.7997], ["Ti", 0.1989, 0.0366, 0.6692], ["Ti", 0.3406, 0.8486, 0.6674], ["O", 0.8156, 0.3192, 0.9181], ["O", 0.6324, 0.8161, 0.9626], ["O", 0.3565, 0.9514, 0.7461], ["O", 0.532, 0.9689, 0.8169], ["O", 0.5039, 0.4976, 0.9609], ["O", 0.6899, 0.3421, 0.6464], ["O", 0.6631, 0.1951, 0.794], ["Ti", 0.4235, 0.2226, 0.8782], ["O", 0.2659, 0.0627, 0.8691], ["O", 0.2088, 0.1873, 0.6943], ["O", 0.063, 0.4829, 0.7072], ["O", 0.4969, 0.8916, 0.6953], ["O", 0.1184, 0.9945, 0.9167], ["Ti", 0.976, 0.3059, 0.9371], ["O", 0.5117, 0.9816, 0.6469], ["O", 0.8542, 0.2312, 0.7036], ["O", 0.5348, 0.0167, 0.9612], ["O", 0.2783, 0.8441, 0.9085], ["O", 0.2493, 0.2547, 0.7751], ["O", 0.8263, 0.6741, 0.9601], ["Mg", 0.8276, 0.5093, 0.932], ["Ti", 0.6484, 0.5021, 0.7266], ["Ti", 0.9654, 0.6677, 0.7765], ["O", 0.0095, 0.5059, 0.9561], ["Ti", 0.264, 0.558, 0.7126], ["O", 0.5106, 0.5003, 0.7543], ["Ti", 0.1776, 0.1578, 0.7349], ["Ti", 0.199, 0.8665, 0.7264], ["O", 0.0113, 0.7099, 0.9136], ["Ti", 0.6579, 0.0218, 0.7874], ["Ti", 0.8622, 0.7906, 0.6774]]}, "structure_after_r2scan": {"lattice_angstrom": [[9.567, 5.524, 0.0], [-9.567, 5.524, 0.0], [0.0, 0.0, 46.123]], "sites_fractional": [["Ga", 0.0021, 0.504, 0.6098], ["Ga", 0.172, 0.8345, 0.607], ["Ga", 0.0023, 0.996, 0.6115], ["Ga", 0.1684, 0.3313, 0.6083], ["Ga", 0.3347, 0.6679, 0.608], ["Ga", 0.3368, 0.1666, 0.6065], ["Ga", 0.4993, 0.4958, 0.6076], ["Ga", 0.6681, 0.8316, 0.6073], ["Ga", 0.5042, 0.9986, 0.6073], ["Ga", 0.6693, 0.3301, 0.6078], ["Ga", 0.8336, 0.6653, 0.6077], ["Ga", 0.8305, 0.164, 0.61], ["N", 0.1671, 0.666, 0.594], ["N", 0.339, 0.0013, 0.5934], ["N", 0.1649, 0.1617, 0.5947], ["N", 0.334, 0.5003, 0.5946], ["N", 0.503, 0.8315, 0.5934], ["N", 0.5033, 0.3313, 0.5935], ["N", 0.6663, 0.6643, 0.5943], ["N", 0.8393, 0.0011, 0.5958], ["N", 0.6688, 0.1649, 0.5937], ["N", 0.8356, 0.5004, 0.5944], ["N", 0.0017, 0.8322, 0.5951], ["N", 0.9995, 0.3332, 0.5967], ["Ga", 0.1664, 0.6663, 0.552], ["Ga", 0.3346, 0.0005, 0.5516], ["Ga", 0.1655, 0.1653, 0.5524], ["Ga", 0.3335, 0.5004, 0.5522], ["Ga", 0.5003, 0.8331, 0.5517], ["Ga", 0.5008, 0.333, 0.5517], ["Ga", 0.6664, 0.6663, 0.552], ["Ga", 0.8351, 0.0009, 0.5529], ["Ga", 0.6669, 0.1664, 0.5519], ["Ga", 0.8339, 0.5002, 0.5523], ["Ga", 0.0002, 0.8338, 0.5525], ["Ga", 0.9995, 0.3334, 0.5532], ["N", 0.0, 0.5, 0.5381], ["N", 0.1667, 0.8333, 0.5381], ["N", 0.0, 0.0, 0.5381], ["N", 0.1667, 0.3333, 0.5381], ["N", 0.3333, 0.6667, 0.5381], ["N", 0.3333, 0.1667, 0.5381], ["N", 0.5, 0.5, 0.5381], ["N", 0.6667, 0.8333, 0.5381], ["N", 0.5, 0.0, 0.5381], ["N", 0.6667, 0.3333, 0.5381], ["N", 0.8333, 0.6667, 0.5381], ["N", 0.8333, 0.1667, 0.5381], ["Ga", 0.0, 0.5, 0.4957], ["Ga", 0.1667, 0.8333, 0.4957], ["Ga", 0.0, 0.0, 0.4957], ["Ga", 0.1667, 0.3333, 0.4957], ["Ga", 0.3333, 0.6667, 0.4957], ["Ga", 0.3333, 0.1667, 0.4957], ["Ga", 0.5, 0.5, 0.4957], ["Ga", 0.6667, 0.8333, 0.4957], ["Ga", 0.5, 0.0, 0.4957], ["Ga", 0.6667, 0.3333, 0.4957], ["Ga", 0.8333, 0.6667, 0.4957], ["Ga", 0.8333, 0.1667, 0.4957], ["N", 0.1667, 0.6667, 0.4818], ["N", 0.3333, 1.0, 0.4818], ["N", 0.1667, 0.1667, 0.4818], ["N", 0.3333, 0.5, 0.4818], ["N", 0.5, 0.8333, 0.4818], ["N", 0.5, 0.3333, 0.4818], ["N", 0.6667, 0.6667, 0.4818], ["N", 0.8333, 1.0, 0.4818], ["N", 0.6667, 0.1667, 0.4818], ["N", 0.8333, 0.5, 0.4818], ["N", 0.0, 0.8333, 0.4818], ["N", 1.0, 0.3333, 0.4818], ["Ga", 0.1667, 0.6667, 0.4394], ["Ga", 0.3333, 1.0, 0.4394], ["Ga", 0.1667, 0.1667, 0.4394], ["Ga", 0.3333, 0.5, 0.4394], ["Ga", 0.5, 0.8333, 0.4394], ["Ga", 0.5, 0.3333, 0.4394], ["Ga", 0.6667, 0.6667, 0.4394], ["Ga", 0.8333, 1.0, 0.4394], ["Ga", 0.6667, 0.1667, 0.4394], ["Ga", 0.8333, 0.5, 0.4394], ["Ga", 0.0, 0.8333, 0.4394], ["Ga", 1.0, 0.3333, 0.4394], ["N", 0.0, 0.5, 0.4255], ["N", 0.1667, 0.8333, 0.4255], ["N", 0.0, 0.0, 0.4255], ["N", 0.1667, 0.3333, 0.4255], ["N", 0.3333, 0.6667, 0.4255], ["N", 0.3333, 0.1667, 0.4255], ["N", 0.5, 0.5, 0.4255], ["N", 0.6667, 0.8333, 0.4255], ["N", 0.5, 0.0, 0.4255], ["N", 0.6667, 0.3333, 0.4255], ["N", 0.8333, 0.6667, 0.4255], ["N", 0.8333, 0.1667, 0.4255], ["Ga", 0.0, 0.5, 0.3831], ["Ga", 0.1667, 0.8333, 0.3831], ["Ga", 0.0, 0.0, 0.3831], ["Ga", 0.1667, 0.3333, 0.3831], ["Ga", 0.3333, 0.6667, 0.3831], ["Ga", 0.3333, 0.1667, 0.3831], ["Ga", 0.5, 0.5, 0.3831], ["Ga", 0.6667, 0.8333, 0.3831], ["Ga", 0.5, 0.0, 0.3831], ["Ga", 0.6667, 0.3333, 0.3831], ["Ga", 0.8333, 0.6667, 0.3831], ["Ga", 0.8333, 0.1667, 0.3831], ["N", 0.1667, 0.6667, 0.3692], ["N", 0.3333, 1.0, 0.3692], ["N", 0.1667, 0.1667, 0.3692], ["N", 0.3333, 0.5, 0.3692], ["N", 0.5, 0.8333, 0.3692], ["N", 0.5, 0.3333, 0.3692], ["N", 0.6667, 0.6667, 0.3692], ["N", 0.8333, 1.0, 0.3692], ["N", 0.6667, 0.1667, 0.3692], ["N", 0.8333, 0.5, 0.3692], ["N", 0.0, 0.8333, 0.3692], ["N", 1.0, 0.3333, 0.3692], ["H", 0.3333, 1.0, 0.3471], ["H", 0.1667, 0.1667, 0.3471], ["H", 0.3333, 0.5, 0.3471], ["H", 0.5, 0.8333, 0.3471], ["H", 0.6667, 0.6667, 0.3471], ["H", 0.6667, 0.1667, 0.3471], ["H", 0.8333, 0.5, 0.3471], ["H", 0.0, 0.8333, 0.3471], ["H", 1.0, 0.3333, 0.3471], ["Ga", 0.0005, 0.5014, 0.998], ["Ga", 0.1622, 0.8331, 0.0003], ["Ga", 1.0, 0.0013, 0.001], ["Ga", 0.1639, 0.3326, 0.9996], ["Ga", 0.3323, 0.6721, 0.9993], ["Ga", 0.3294, 0.1692, 0.0003], ["Ga", 0.4983, 0.4995, 0.9999], ["Ga", 0.6647, 0.8329, 0.0021], ["Ga", 0.5022, 0.0037, 0.0006], ["Ga", 0.6636, 0.3318, 0.0003], ["Ga", 0.8321, 0.6672, 0.0003], ["Ga", 0.8324, 0.168, 0.9998], ["N", 0.1648, 0.6667, 0.0136], ["N", 0.3323, 0.0012, 0.0127], ["N", 0.164, 0.1682, 0.0149], ["N", 0.3315, 0.5031, 0.0124], ["N", 0.498, 0.835, 0.0146], ["N", 0.4988, 0.3335, 0.0144], ["N", 0.6653, 0.6659, 0.0143], ["N", 0.8322, 0.0014, 0.0136], ["N", 0.6675, 0.1686, 0.0144], ["N", 0.8331, 0.4997, 0.0128], ["N", 0.9971, 0.8336, 0.0149], ["N", 0.9986, 0.3356, 0.0135], ["Ga", 0.1662, 0.6662, 0.0559], ["Ga", 0.3332, 0.0002, 0.0558], ["Ga", 0.1664, 0.1671, 0.0566], ["Ga", 0.333, 0.5005, 0.0556], ["Ga", 0.4992, 0.8333, 0.0566], ["Ga", 0.5, 0.3334, 0.0563], ["Ga", 0.6667, 0.6661, 0.0564], ["Ga", 0.8336, 0.0007, 0.0562], ["Ga", 0.6671, 0.1671, 0.0564], ["Ga", 0.8338, 0.4999, 0.0556], ["Ga", 0.9995, 0.8333, 0.0566], ["Ga", 0.9999, 0.334, 0.0558], ["N", 0.0, 0.5, 0.0702], ["N", 0.1667, 0.8333, 0.0702], ["N", 0.0, 0.0, 0.0702], ["N", 0.1667, 0.3333, 0.0702], ["N", 0.3333, 0.6667, 0.0702], ["N", 0.3333, 0.1667, 0.0702], ["N", 0.5, 0.5, 0.0702], ["N", 0.6667, 0.8333, 0.0702], ["N", 0.5, 0.0, 0.0702], ["N", 0.6667, 0.3333, 0.0702], ["N", 0.8333, 0.6667, 0.0702], ["N", 0.8333, 0.1667, 0.0702], ["Ga", 0.0, 0.5, 0.1126], ["Ga", 0.1667, 0.8333, 0.1126], ["Ga", 0.0, 0.0, 0.1126], ["Ga", 0.1667, 0.3333, 0.1126], ["Ga", 0.3333, 0.6667, 0.1126], ["Ga", 0.3333, 0.1667, 0.1126], ["Ga", 0.5, 0.5, 0.1126], ["Ga", 0.6667, 0.8333, 0.1126], ["Ga", 0.5, 0.0, 0.1126], ["Ga", 0.6667, 0.3333, 0.1126], ["Ga", 0.8333, 0.6667, 0.1126], ["Ga", 0.8333, 0.1667, 0.1126], ["N", 0.1667, 0.6667, 0.1265], ["N", 0.3333, 1.0, 0.1265], ["N", 0.1667, 0.1667, 0.1265], ["N", 0.3333, 0.5, 0.1265], ["N", 0.5, 0.8333, 0.1265], ["N", 0.5, 0.3333, 0.1265], ["N", 0.6667, 0.6667, 0.1265], ["N", 0.8333, 1.0, 0.1265], ["N", 0.6667, 0.1667, 0.1265], ["N", 0.8333, 0.5, 0.1265], ["N", 0.0, 0.8333, 0.1265], ["N", 1.0, 0.3333, 0.1265], ["Ga", 0.1667, 0.6667, 0.1689], ["Ga", 0.3333, 1.0, 0.1689], ["Ga", 0.1667, 0.1667, 0.1689], ["Ga", 0.3333, 0.5, 0.1689], ["Ga", 0.5, 0.8333, 0.1689], ["Ga", 0.5, 0.3333, 0.1689], ["Ga", 0.6667, 0.6667, 0.1689], ["Ga", 0.8333, 1.0, 0.1689], ["Ga", 0.6667, 0.1667, 0.1689], ["Ga", 0.8333, 0.5, 0.1689], ["Ga", 0.0, 0.8333, 0.1689], ["Ga", 1.0, 0.3333, 0.1689], ["N", 0.0, 0.5, 0.1828], ["N", 0.1667, 0.8333, 0.1828], ["N", 0.0, 0.0, 0.1828], ["N", 0.1667, 0.3333, 0.1828], ["N", 0.3333, 0.6667, 0.1828], ["N", 0.3333, 0.1667, 0.1828], ["N", 0.5, 0.5, 0.1828], ["N", 0.6667, 0.8333, 0.1828], ["N", 0.5, 0.0, 0.1828], ["N", 0.6667, 0.3333, 0.1828], ["N", 0.8333, 0.6667, 0.1828], ["N", 0.8333, 0.1667, 0.1828], ["Ga", 0.0, 0.5, 0.2252], ["Ga", 0.1667, 0.8333, 0.2252], ["Ga", 0.0, 0.0, 0.2252], ["Ga", 0.1667, 0.3333, 0.2252], ["Ga", 0.3333, 0.6667, 0.2252], ["Ga", 0.3333, 0.1667, 0.2252], ["Ga", 0.5, 0.5, 0.2252], ["Ga", 0.6667, 0.8333, 0.2252], ["Ga", 0.5, 0.0, 0.2252], ["Ga", 0.6667, 0.3333, 0.2252], ["Ga", 0.8333, 0.6667, 0.2252], ["Ga", 0.8333, 0.1667, 0.2252], ["N", 0.1667, 0.6667, 0.2391], ["N", 0.3333, 1.0, 0.2391], ["N", 0.1667, 0.1667, 0.2391], ["N", 0.3333, 0.5, 0.2391], ["N", 0.5, 0.8333, 0.2391], ["N", 0.5, 0.3333, 0.2391], ["N", 0.6667, 0.6667, 0.2391], ["N", 0.8333, 1.0, 0.2391], ["N", 0.6667, 0.1667, 0.2391], ["N", 0.8333, 0.5, 0.2391], ["N", 0.0, 0.8333, 0.2391], ["N", 1.0, 0.3333, 0.2391], ["H", 0.3333, 1.0, 0.2612], ["H", 0.1667, 0.1667, 0.2612], ["H", 0.3333, 0.5, 0.2612], ["H", 0.5, 0.8333, 0.2612], ["H", 0.6667, 0.6667, 0.2612], ["H", 0.6667, 0.1667, 0.2612], ["H", 0.8333, 0.5, 0.2612], ["H", 0.0, 0.8333, 0.2612], ["H", 1.0, 0.3333, 0.2612], ["O", 0.3252, 0.1644, 0.6468], ["O", 0.0361, 0.1488, 0.7479], ["O", 0.9241, 0.3315, 0.7568], ["Ti", 0.0217, 0.5881, 0.686], ["O", 0.187, 0.5391, 0.845], ["O", 0.8238, 0.574, 0.7615], ["Ti", 0.7697, 0.2821, 0.6791], ["Ti", 0.6611, 0.173, 0.9322], ["O", 0.3504, 0.5041, 0.6876], ["Ti", 0.3355, 0.3515, 0.6695], ["O", 0.2134, 0.875, 0.6459], ["O", 0.6515, 0.3183, 0.9599], ["Ti", 0.9848, 0.8352, 0.9399], ["Ti", 0.0056, 0.3005, 0.7294], ["O", 0.1249, 0.8061, 0.9613], ["O", 0.0167, 0.873, 0.8616], ["O", 0.3122, 0.617, 0.7871], ["Ti", 0.5024, 0.3482, 0.9372], ["Ti", 0.5264, 0.11, 0.8203], ["Ti", 0.054, 0.1654, 0.7899], ["O", 0.119, 0.7038, 0.7492], ["O", 0.6366, 0.3239, 0.7485], ["O", 0.6539, 0.0482, 0.746], ["Mg", 0.6579, 0.6602, 0.9357], ["O", 0.6458, 0.4815, 0.9174], ["Ti", 0.1587, 0.9549, 0.827], ["O", 0.7403, 0.873, 0.8632], ["O", 0.101, 0.3314, 0.8048], ["O", 0.2081, 0.4106, 0.7369], ["O", 0.1769, 0.7754, 0.8576], ["O", 0.1069, 0.0765, 0.8162], ["Ti", 0.4554, 0.3213, 0.7708], ["O", 0.5473, 0.4054, 0.7012], ["Ti", 0.5439, 0.1377, 0.7343], ["O", 0.8621, 0.0717, 0.7964], ["O", 0.5608, 0.1875, 0.8562], ["O", 0.749, 0.6687, 0.7048], ["O", 0.0101, 0.5344, 0.6496], ["O", 0.0153, 0.7669, 0.6898], ["O", 0.4323, 0.7765, 0.8638], ["O", 0.1955, 0.3242, 0.6471], ["O", 0.5436, 0.74, 0.912], ["O", 0.3384, 0.7187, 0.959], ["O", 0.6168, 0.9998, 0.911], ["O", 0.162, 0.56, 0.907], ["Ti", 0.1628, 0.6802, 0.9342], ["Ti", 0.5991, 0.8724, 0.7279], ["Ti", 0.4789, 0.6423, 0.7747], ["O", 0.6055, 0.1711, 0.6977], ["O", 0.5244, 0.1977, 0.9139], ["O", 0.0349, 0.2014, 0.9145], ["Ti", 0.2469, 0.6708, 0.8726], ["O", 0.3061, 0.9804, 0.6931], ["Mg", 0.6653, 0.4812, 0.6664], ["O", 0.3215, 0.1965, 0.9615], ["O", 0.1356, 0.3089, 0.9602], ["O", 0.3409, 0.0346, 0.8121], ["O", 0.8342, 0.7864, 0.9112], ["O", 0.5576, 0.3453, 0.8052], ["O", 0.053, 0.818, 0.8021], ["O", 0.013, 0.994, 0.9612], ["Ti", 0.5942, 0.8652, 0.8824], ["Ti", 0.1688, 0.8799, 0.889], ["O", 0.012, 0.9626, 0.6529], ["O", 0.735, 0.6124, 0.8514], ["Ti", 0.5178, 0.8466, 0.9423], ["O", 0.3369, 0.2735, 0.9116], ["O", 0.4947, 0.4577, 0.6463], ["O", 0.1336, 0.9611, 0.738], ["O", 0.8286, 0.466, 0.6954], ["Mg", 0.7959, 0.3775, 0.7764], ["O", 0.8097, 0.6616, 0.648], ["Ti", 0.5749, 0.4828, 0.8322], ["O", 0.6854, 0.8454, 0.6474], ["Ti", 0.673, 0.9701, 0.6691], ["O", 0.2331, 0.7234, 0.6992], ["O", 0.7427, 0.9169, 0.703], ["O", 0.5135, 0.5723, 0.8097], ["Ti", 0.149, 0.5099, 0.8071], ["O", 0.4456, 0.6842, 0.7345], ["O", 0.8342, 0.1808, 0.9595], ["Ti", 0.8337, 0.7798, 0.8711], ["O", 0.6181, 0.8276, 0.7718], ["O", 0.3924, 0.1817, 0.7418], ["O", 0.4547, 0.3661, 0.8592], ["O", 0.7903, 0.1437, 0.6498], ["O", 0.3288, 0.7011, 0.6466], ["Ti", 0.1746, 0.1693, 0.9337], ["O", 0.9923, 0.5279, 0.7988], ["Ti", 0.2012, 0.0226, 0.6688], ["Ti", 0.3498, 0.8451, 0.6675], ["O", 0.8256, 0.3155, 0.9175], ["O", 0.6383, 0.8132, 0.9623], ["O", 0.3938, 0.9507, 0.7453], ["O", 0.5671, 0.9679, 0.8194], ["O", 0.5104, 0.4942, 0.9604], ["O", 0.6934, 0.3367, 0.647], ["O", 0.669, 0.1858, 0.7923], ["Ti", 0.4373, 0.2131, 0.8783], ["O", 0.2809, 0.0489, 0.8687], ["O", 0.221, 0.1794, 0.6959], ["O", 0.0737, 0.4733, 0.7046], ["O", 0.5089, 0.8862, 0.6951], ["O", 0.1286, 0.9896, 0.9166], ["Ti", 0.9856, 0.3019, 0.9362], ["O", 0.5158, 0.9793, 0.647], ["O", 0.8694, 0.2239, 0.7003], ["O", 0.5404, 0.0124, 0.9609], ["O", 0.2876, 0.8303, 0.9094], ["O", 0.2688, 0.2517, 0.7746], ["O", 0.832, 0.6716, 0.96], ["Mg", 0.8282, 0.4984, 0.9337], ["Ti", 0.6686, 0.5046, 0.7277], ["Ti", 0.9948, 0.6704, 0.7772], ["O", 0.0117, 0.5045, 0.957], ["Ti", 0.2732, 0.5588, 0.714], ["O", 0.5304, 0.5021, 0.7551], ["Ti", 0.2021, 0.1434, 0.736], ["Ti", 0.2307, 0.8643, 0.7279], ["O", 0.0218, 0.7078, 0.9138], ["Ti", 0.6864, 0.0206, 0.788], ["Ti", 0.8723, 0.7865, 0.6777]]}, "definitions": "The barrier for holes is the channel's valence edge less the insulator's, and that for electrons is the insulator's conduction edge less the channel's. By our own rule, the glass's valence edge passes over one filled level for every 20 anions, which in oxides usually puts it 0.2 to 0.7 eV under the highest, and with nitrogen can put it further. Its conduction edge passes over up to as many empty levels that are spread over fewer than ten atoms.", "run_times": ["r²SCAN and HSE06 on the channel's crystal (4 atoms): 11 s on 16 vCPUs (Intel Xeon).", "melt, quench and vibrations of the glass with PET-MAD, 6 runs (107 atoms): 1,479 to 1,655 s each on 4 vCPUs (Intel Xeon).", "r²SCAN relaxation of the glass in the DFT code, 6 runs (107 atoms): 259 to 1,138 s each on 16 vCPUs (Intel Xeon).", "levels of the glass in the DFT code, once with HSE06 and twice with dielectric-dependent PBE0, 6 runs (107 atoms): 349 to 669 s each on 16 vCPUs (AMD EPYC, Intel Xeon).", "melt and quench of the insulator on the channel with PET-MAD, 10 runs (290 atoms): 891 to 1,621 s each on 16 vCPUs (AMD EPYC, Intel Xeon).", "r²SCAN relaxation of the stack in the DFT code, 10 runs (380 atoms): 381 to 941 s each on 16 vCPUs (AMD EPYC, Intel Xeon)."]}